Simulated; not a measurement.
{"formula": "Ta6S", "space_group": "C2/c", "property": "Bader charges", "method": {"name": "r²SCAN, with Bader's analysis of the density", "program": "our DFT code", "known_error": "In our tests on over 100 crystals, our DFT code's and VASP's mean charges of an element differed by 0.01 e in the median, and by about 0.3 e at most, in perchlorates, where our DFT code's match a calculation with all the electrons."}, "notes": ["Sites are numbered by element in the order of the structure's list, and are given only where an element's atoms differ by 0.05 e or more.", "A Bader charge is not an oxidation state: in a salt it's usually smaller, and in an alloy it also counts how the atoms share the space.", "Our own script averages the atoms' charges, and gives any maximum of the density on a bond between two like atoms of a non-metal or metalloid to those atoms.", "Electrons between the atoms, as in an electride, count as an atom's unless the density has a maximum there.", "The values leave out spin–orbit coupling."], "values": {"mean_charges_e": {"Ta": 0.28, "S": -1.65}, "charges_of_unlike_sites_e": {"Ta1": 0.43, "Ta2": 0.27, "Ta3": 0.37, "Ta4": 0.45, "Ta5": 0.2, "Ta6": -0.08}, "mean_basin_volumes_Å3": {"Ta": 17.7, "S": 16.6}}, "structure": {"cell": {"a": 14.2, "b": 5.275, "c": 14.835, "beta": 118.08}, "sites": [["Ta", "8f", 0.0363, 0.1476, 0.1742], ["Ta", "8f", 0.0631, 0.3369, 0.5943], ["Ta", "8f", 0.106, 0.319, 0.8174], ["Ta", "8f", 0.1609, 0.1595, 0.0459], ["Ta", "8f", 0.2111, 0.1478, 0.3969], ["Ta", "8f", 0.2477, 0.4076, 0.2518], ["S", "8f", 0.1089, 0.4138, 0.4565]], "relaxed_in": "r²SCAN", "starting_structure": "a measured one from the Crystallography Open Database"}, "ground_state": {"method": "r²SCAN", "program": "our DFT code", "energy_above_hull_meV_per_atom": 0, "magnetic_order": "none"}, "run_times": {"this_property": ["Our DFT code, r²SCAN single point with Bader charges (28 atoms, 240 k-points): 2.1 min on 16 vCPUs (AMD EPYC)."]}}